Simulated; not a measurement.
{"formula": "LuFeO3", "space_group": "Pnma", "property": "the gap and the moments in a hybrid functional", "method": {"name": "a hybrid functional, starting from the crystal as relaxed in r²SCAN+U (U = 2.5 eV on Fe)", "program": "dft", "settings": {"hybrid": "r2SCAN0"}, "run_in": "r²SCAN0", "as_run": ["The DFT code calculated the crystal as relaxed in r²SCAN+U, with no atom moved and in its magnetic order, in r²SCAN0, which has 25% exact exchange at every range, with the rest of exchange and correlation from r²SCAN."], "in_general": "Bands and any moments are made self-consistent in the hybrid from the ground state's magnetic order, with atoms held and without spin–orbit coupling. The less a crystal screens, the more exact exchange it needs. In our tests against 125 nonmagnetic solids' measured gaps, HSE06 was mostly nearer where PBE0 gave under 5 eV, which averaged 0.5 too wide. PBE0 was nearer above. Beyond 6.5 eV both fell short. The DFT code gives the levels and the moments, and our own scripts find the band edges among them."}, "notes": ["The DFT code calculated the crystal as relaxed in r²SCAN+U, with no atom moved and in its magnetic order, in r²SCAN0, which has 25% exact exchange at every range, with the rest of exchange and correlation from r²SCAN."], "values": {"band_gap_by_r²SCAN0_in_eV": 5.2}, "structure": {"cell": {"a": 5.553, "b": 7.588, "c": 5.204}, "sites": [["Lu", "4c", 0.0717, 0.25, 0.478], ["Fe", "4a", 0, 0, 0], ["O", "4c", 0.4519, 0.25, 0.6244], ["O", "8d", 0.1933, 0.5633, 0.6896]], "relaxed_in": "r²SCAN+U (U = 2.5 eV on Fe)", "starting_structure": "a measured one from the Crystallography Open Database"}, "notes_on_the_results": {"notes": ["Band gap (r²SCAN0): 5.20 eV, direct, at the zone-boundary point k = (0, 0.5, 0.5). r²SCAN+U's own gap is 2.74 eV, and direct. Here k is in the reciprocal axes of the conventional cell.", "Moments in r²SCAN0: Fe 4.07 (3.93 before) μB, with a net moment of 0.00 μB per formula unit."]}, "run_times": {"this_calculation": ["r²SCAN0 single point with band energies (20 atoms, 32 k-points, bands at 2 k-points, spin-polarised): 73 s on 16 vCPUs (AMD EPYC)."]}}